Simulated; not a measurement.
{"formula": "K2ZnF4", "space_group": "I4/mmm", "property": "spin–orbit splittings at the band edges", "method": {"name": "r²SCAN with spin–orbit coupling", "program": "dft", "known_error": "In our tests on 11 semiconductors with no atom heavier than tellurium, r²SCAN's split-off energies were typically 5% under the measured ones (in Carrier and Wei, arXiv:cond-mat/0403409), while its gaps are usually too narrow, and its spin splittings have had only one test against measurement (Sakano et al., arXiv:1205.3005)."}, "notes": ["The bands, and so the gap, were made self-consistent with spin–orbit coupling, with no atom moved.", "The crystal has an inversion, which with time reversal keeps every level twofold, so no band's spins are split.", "Coordinates of k are in the reciprocal axes of the conventional cell.", "The remaining notes are on the crystal's structure and ground state.", "The gap of a halide in r²SCAN is typically 25 to 35% too narrow, by our tests."], "structure": {"cell": {"a": 4.047, "c": 13.049}, "sites": [["K", "4e", 0, 0, 0.3549], ["Zn", "2a", 0, 0, 0], ["F", "4c", 0, 0.5, 0], ["F", "4e", 0, 0, 0.1548]], "relaxed_in": "r²SCAN", "starting_structure": "a measured one from the Crystallography Open Database"}, "values": {"r²SCAN_gap_without_the_coupling_eV": 5.1, "r²SCAN_gap_with_the_coupling_eV": 5.1, "valence_top_at": "near k = (0.5, 0.5, 0.33)", "conduction_bottom_at": "Γ", "valence_spin_splitting_meV": 0, "valence_spin_splitting_coefficient_α_eV_Å": 0, "conduction_spin_splitting_meV": 0, "conduction_spin_splitting_coefficient_α_eV_Å": 0}, "ground_state": {"method": "r²SCAN", "program": "dft", "energy_above_hull_meV_per_atom": 0, "magnetic_order": "none"}, "notes_on_the_results": {"notes": ["Without the coupling, neither edge is a threefold level that lies clear of the other bands, so no split-off energy is given."]}, "run_times": {"this_property": ["r²SCAN+SOC single point with band energies (7 atoms, 100 k-points, with a search for the band edges over many further k-points): 6 s on 16 vCPUs (AMD EPYC)."]}}